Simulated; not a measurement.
{"step": "CH3CH* → CH2CH* + H*", "face": "IrAl(110)", "about": "Part of a network of reactions for the thermal atomic layer deposition of IrAl on itself. The slab was cut from the crystal at rev-vdW-DF2's lattice (a = 3.006 Å), and is 6.5 Å thick, with its lowest 50% of atoms held and Al and Ir outermost. In rev-vdW-DF2 it had the lowest surface energy, by only 1 to 3%, of 8 endings of 5 low-index faces that aren't polar, each in its smallest cell, at chemical potentials midway between those of the film's equilibria with its two neighbouring solids. In rev-vdW-DF2's tests of this slab with Cl, CO and an adatom, a finer k-mesh than the energies' moved an energy of adsorption by up to 0.04 eV (2.2%), a wider cell (where the site was the same) by 0.02 eV (1.0%), and more held layers by 0.08 eV (4.1%), where the percentages are of those energies' mean size.", "method": "Plane-wave PAW DFT in our DFT code. rev-vdW-DF2 made the structures and vibrations, from starts that learned potentials proposed, and r²SCAN+rVV10, optB88-vdW and RPBE are single points on those structures. optB88-vdW is close kin to rev-vdW-DF2, so their agreement shows little, and RPBE has no dispersion, so it binds large fragments too weakly. A star marks what is adsorbed. Each fragment is alone in its cell on a clean face, where a film that grows is crowded and rough. Energies are electronic, with no zero-point energy unless they say so. The slab is Al32Ir32, with its lowest 32 atoms held, in a cell of 1.02 nm² by 22.5 Å, with a dipole correction. Its k-mesh is 2×2 shifted for structures and 3×3 for energies, which are extrapolated from a Gaussian smearing of 0.2 eV. Each energy had a search for lower electronic states. rev-vdW-DF2's also tested for a magnet, and the other methods have spin only where it found one. Wavenumbers are with the slab held still, so by the reduced mass the stretch of a bond to one of its atoms is too low, by up to about half where that atom is much the lighter. Reactants and products are each at their lowest found, and apart, from runs that aren't among those timed here. Atoms count as bonded within 1.22 times the sum of their covalent radii plus 0.1 Å, and hollows of different stacking aren't told apart.", "search": "The learned potential PET-MAD began 18 scans and 40 guesses with the bonds half made, and refined the lowest, which it also tried at 24 other places. Another learned potential climbed from 32 copies of the lowest tops. DFT tried 2 of the lowest paths, and a lower one may exist. Moves between sites and conformers are taken to be faster than the step. One calculator jumped between all these structures, which is the likely cause of any warning on its trajectory's energy.", "known_errors": ["Against 15 barriers of small molecules on Ru, Rh, Ir and NiAl, derived from measurements (three are those of functionals that match molecular beams, one of them RPBE), the mean absolute error was 0.41 eV (46% of the mean size) in rev-vdW-DF2, 0.50 (55%) in r²SCAN+rVV10, 0.35 (39%) in optB88-vdW and 0.16 (18%) in RPBE. On average rev-vdW-DF2 put the 7 from the gas 0.56 eV (77%) too low, the 5 splittings on the surface 0.29 eV (31%) too low and the 3 recombinations 0.28 eV (22%) too high. In rev-vdW-DF2, 29 differences between them of over 0.2 eV (0.87 on average) were 58% off, and 86% had the right sign. So rev-vdW-DF2 missed our pass mark (0.2 eV and 25%, with differences under 50% off and 85% right in sign). RPBE met it. Trends between faces are barely tested. No measured case had a halogen, a precursor or a large ligand, or was on Mo or a silicide.", "A random 162 steps were searched again on PET-MAD alone, about three times as hard and from another seed. In rev-vdW-DF2 its top was over 0.1 eV lower (about 14% of a typical barrier) in 24, and that much higher in 11. Only 10 of the lower ones were converged saddles that lead to the products, and those were at most 0.5 eV lower.", "As a test of the program alone, VASP made r²SCAN+rVV10 single points on the same structures for 1099 steps of smaller fragments without spin. Its barriers differed from our DFT code's by a mean 0.004 eV (0.6% of their mean size), and by at most 0.03."], "outcome": "The top is a saddle that was converged on DFT's forces, with a negative curvature along its mode. DFT relaxations from its two sides gave the structures before and after it. Those could stop at 0.05 eV/Å, so either may be a shelf and no true minimum.", "top_above_the_reactants_eV": {"rev-vdW-DF2": 0.55, "r²SCAN+rVV10": 0.44, "optB88-vdW": 0.65, "RPBE": 0.67, "range": "0.23 eV, 40% of their mean size (0.21 eV without RPBE)"}, "reaction_energy_eV": {"rev-vdW-DF2": -0.47, "r²SCAN+rVV10": -0.59, "optB88-vdW": -0.38, "RPBE": -0.34, "range": "0.25 eV, 56% of their mean size (0.21 eV without RPBE)", "signs": "agree"}, "rates": {"about": "By transition-state theory, at kT/h over the highest in free energy of the top and the two sides, with no tunnelling, diffusion or count of equivalent paths. Where two fragments meet, a constant is per site, and is to be multiplied by both coverages. The adsorbate's atoms vibrate harmonically on a rigid slab, with imaginary modes and those under 50 cm⁻¹ raised to that, which understates the entropy of what is loosely bound.", "°C": [200, 300, 400], "forward": {"rev-vdW-DF2_zero_point_change_to_the_top_eV": -0.12, "rev-vdW-DF2_prefactor_over_the_top_at_300_°C_per_s": "3.4e+12", "log10_rate_constant_per_s": {"rev-vdW-DF2": [7.9, 8.7, 9.3], "r²SCAN+rVV10": [9.0, 9.7, 10.1], "optB88-vdW": [6.8, 7.9, 8.6], "RPBE": [6.6, 7.7, 8.4], "range": [2.4, 2.0, 1.7], "range_without_RPBE": [2.2, 1.8, 1.5]}}, "backward": {"rev-vdW-DF2_zero_point_change_to_the_top_eV": 0.0, "rev-vdW-DF2_prefactor_over_the_top_at_300_°C_per_s": "3.1e+12", "log10_rate_constant_per_s": {"rev-vdW-DF2": [1.7, 3.6, 4.9], "r²SCAN+rVV10": [1.5, 3.4, 4.8], "optB88-vdW": [1.5, 3.4, 4.8], "RPBE": [1.7, 3.6, 4.9], "range": [0.2, 0.2, 0.1], "range_without_RPBE": [0.2, 0.2, 0.1]}}}, "in_rev-vdW-DF2": {"apart": {"CH3CH*": "C to 1 Al and 2 Ir; H to 1 Al", "CH2CH*": "C to 1 Al and 2 Ir; C to 1 Ir", "H*": "H to 1 Ir"}, "along_the_path": {"before": {"eV_against_the_top_on_the_structures_mesh": -0.65, "parting_C3–H6_Å": 1.1, "bonded": "C to 1 Al and 2 Ir; H to 1 Al"}, "top": {"eV_against_the_top_on_the_structures_mesh": 0.0, "parting_C3–H6_Å": 1.51, "bonded": "C to 1 Al and 2 Ir; C to 1 Ir; H to 1 Ir"}, "after": {"eV_against_the_top_on_the_structures_mesh": -0.64, "parting_C3–H6_Å": 2.77, "bonded": "C to 1 Al and 2 Ir; C to 1 Ir; H to 2 Ir"}}, "at_the_top": {"bonds_to_the_slab_Å": {"C1–Ir(s)": [2.06, 2.28], "C1–Al(s)": [2.28], "C3–Ir(s)": [2.31], "H6–Ir(s)": [1.68]}, "own_bonds_Å": {"C1–H2": 1.12, "C1–C3": 1.46, "C3–H4": 1.1, "C3–H5": 1.1}, "bader_charge_e": -0.44, "bader_charges_e": {"C1": -0.44, "H2": -0.02, "C3": -0.06, "H4": 0.06, "H5": 0.05, "H6": -0.03}, "work_function_eV": {"clean": 5.22, "with_it": 4.53}, "d_band_centre_of_the_bonded_atoms_when_clean_eV": -1.69, "largest_move_of_a_slab_atom_Å": 0.25, "wavenumbers_cm-1": "673i 154 242 301 356 428 520 842 916 1035 1103 1148 1263 1431 1879 2741 2971 3048", "structure_Å": "C1 0.00 0.00 1.40; H2 0.81 -0.63 1.84; C3 -0.09 1.24 2.17; H4 0.66 1.40 2.95; H5 -1.10 1.58 2.45; H6 0.21 2.52 1.43; Al(s) 1.49 -0.77 -0.14; Ir(s) 0.52 1.72 -0.01; Ir(s) -1.26 -0.56 -0.13"}}, "run_times": ["a search for a fragment's poses with the learned potential PET-MAD (70 atoms): 140 s on 16 vCPUs (Intel Xeon).", "a search for a step's saddles with the learned potential PET-MAD (70 atoms): 468 s on 16 vCPUs (AMD EPYC).", "rev-vdW-DF2 search for a saddle and its ends in our DFT code, with the learned potential PET-MAD choosing the steps (70 atoms): 325 s on 16 vCPUs (AMD EPYC).", "rev-vdW-DF2 relaxation of a slab in our DFT code (64 atoms): 18 s on 16 vCPUs (AMD EPYC).", "rev-vdW-DF2 single point on a slab in our DFT code, with a search for lower electronic states, 3 runs (64 to 70 atoms): 18 to 272 s each on 16 vCPUs (AMD EPYC, Intel Xeon).", "r²SCAN+rVV10 single point on a slab in our DFT code, with a search for lower electronic states, 2 runs (64 to 70 atoms): 67 to 79 s each on 16 vCPUs (AMD EPYC).", "optB88-vdW single point on a slab in our DFT code, with a search for lower electronic states, 2 runs (64 to 70 atoms): 24 to 33 s each on 16 vCPUs (AMD EPYC).", "RPBE single point on a slab in our DFT code, with a search for lower electronic states, 2 runs (64 to 70 atoms): 18 to 20 s each on 16 vCPUs (AMD EPYC).", "searches for saddles and their ends with a learned potential, and not DFT (70 atoms): 14 s on one shared H100.", "rev-vdW-DF2 force constants of an adsorbate by finite differences in our DFT code (70 atoms): 305 s on 16 vCPUs (AMD EPYC)."]}